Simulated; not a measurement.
{"formula": "Sr2AgGa3Al4", "space_group": "P-4m2", "property": "relaxed structure and formation energy", "method": {"name": "r²SCAN", "program": "dft", "known_error": "On alloys and other crystals with few anions or none in our tests, it missed measured formation enthalpies by 0.05 eV per atom and volumes by 1.5% on average. Its competing phases and elements may have used any of our builds. Put on one zero, their energies agreed within 0.13 meV per atom in nine of ten, but about one magnetic run in fifty ended in another state."}, "notes": ["A learned potential took the relaxation's first steps, and DFT finished it. No distortion of lower symmetry was looked for, except any that an order of spins or orbitals brings, so the crystal may be unstable against one.", "The hull is built from a list of measured and predicted phases of these elements, in the same method. Most of those were relaxed by a learned potential and then loosely by DFT, which in a few left the potential's cell as it was.", "In our tests the cohesive energies of 22 transition metals missed by 0.4 eV per atom on average, and a compound carries its elements' errors in proportion.", "The states at the Fermi level are averaged over about 0.1 eV.", "A label such as Ga1 counts that element's sites, in the structure's order.", "The formation energy is relative to fcc Sr (ferromagnetic in r²SCAN, unlike the real metal; the moments lower that metal by about 8 meV per Sr atom), fcc Ag, α-Ga and fcc Al.", "Our list of phases has no other structure of this formula, so none was compared."], "structure": {"cell": {"a": 4.36, "c": 11.153}, "sites": [["Sr", "2g", 0, 0.5, 0.2492], ["Ag", "1a", 0, 0, 0], ["Ga", "1b", 0.5, 0.5, 0], ["Ga", "2g", 0, 0.5, 0.6369], ["Al", "1c", 0.5, 0.5, 0.5], ["Al", "1d", 0, 0, 0.5], ["Al", "2g", 0, 0.5, 0.8689]], "relaxed_in": "r²SCAN", "before_relaxation": {"source": "a calculated one from the Alexandria database", "space_group": "P-4m2", "cell": {"a": 4.394, "c": 11.198}, "sites": [["Sr", "2g", 0, 0.5, 0.2506], ["Ag", "1a", 0, 0, 0], ["Ga", "1b", 0.5, 0.5, 0], ["Ga", "2g", 0, 0.5, 0.6371], ["Al", "1c", 0.5, 0.5, 0.5], ["Al", "1d", 0, 0, 0.5], ["Al", "2g", 0, 0.5, 0.8684]]}}, "values": {"formation_energy_eV_per_atom": -0.386, "energy_above_hull_meV_per_atom": 21, "cohesive_energy_eV_per_atom": 3.32, "band_gap_eV": 0.0, "states_at_fermi_level_per_eV_per_atom": 0.24, "unenhanced_sommerfeld_coefficient_mJ_per_K2_per_mol_of_atoms": 0.57, "density_g_per_cm3": 4.7, "volume_Å3_per_atom": 21.2, "magnetic_order": "none", "dimensions_of_bonding": 3, "is_polar": false, "nearest_neighbours_Å": {"Ga–Al": 2.59, "Ag–Al": 2.62, "Sr–Ga": 3.33}, "neighbours": {"Sr": "6 Ga (4 at 3.33 and 2 at 3.53 Å), 8 Al (4 at 3.35 and 4 at 3.55 Å) and 2 Ag at 3.53 Å", "Ag": "4 Al at 2.62 Å, 4 Ga at 3.08 Å and 4 Sr at 3.53 Å [distorted cuboctahedron]", "Ga1": "4 Al at 2.62 Å, 4 Ag at 3.08 Å and 4 Sr at 3.53 Å [distorted cuboctahedron]", "Ga2": "5 Al (1 at 2.59 and 4 at 2.66 Å) and 4 Sr at 3.33 Å", "Al1 and Al2": "4 Ga at 2.66 Å, 4 Al at 3.08 Å and 4 Sr at 3.55 Å [distorted cuboctahedron]", "Al3": "3 Ga (1 at 2.59 and 2 at 2.62 Å), 2 Ag at 2.62 Å and 4 Sr at 3.35 Å"}, "lowest_mixture_of_other_formulas": [{"formula": "SrGa2Al2", "space_group": "I4/mmm", "share_of_atoms": 0.625, "formation_energy_eV_per_atom": -0.433, "structure_is_from": "the Materials Project"}, {"formula": "SrAg2Al3", "space_group": "P6/mmm", "share_of_atoms": 0.3, "formation_energy_eV_per_atom": -0.302, "structure_is_from": "Alexandria"}, {"formula": "SrGa2", "space_group": "P6/mmm", "share_of_atoms": 0.075, "formation_energy_eV_per_atom": -0.602, "structure_is_from": "the Materials Project"}], "energy_above_that_mixture_meV_per_atom": 21}, "notes_on_the_results": {"notes": ["No moments survive from a start with parallel spins.", "Its electrons could fill whole bands, but these overlap the next by at least 1.63 eV."]}, "run_times": {"relaxation_and_ground_state": ["The learned potential PET-MAD, first guess at the structure, which DFT may not use (10 atoms): 15 s on 4 vCPUs (AMD EPYC).", "r²SCAN single point, 4 runs (10 atoms): from 9 s (144 k-points, light settings) to 22 s (75 k-points, spin-polarised) on 4 vCPUs (Intel Xeon), summing to 62 s.", "r²SCAN relaxation (10 atoms, 196 k-points, 6 steps): 11 s on 16 vCPUs (AMD EPYC).", "r²SCAN single point with band energies (10 atoms, 200 k-points, bands at 121 k-points): 12 s on 16 vCPUs (AMD EPYC).", "Together these used 11 vCPU-minutes."]}}